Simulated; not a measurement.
{"material": "A free film of tetragonal (P4₂/nmc) Hf0.5Zr0.5O2 with (112) faces, 12 layers of cations thick, at its crystal's own lattice, bare", "series": ["A free film of tetragonal (P4₂/nmc) Hf0.5Zr0.5O2 with (112) faces, at its crystal's own lattice, bare. What changes is the thickness.", "A free film of a compound in the phase tetragonal (P4₂/nmc) with (112) faces, 12 layers of cations thick, at its crystal's own lattice, bare. What changes is the compound.", "A free film of Hf0.5Zr0.5O2 with faces that come from the fluorite cube's {110}, 12 layers of cations thick, at its crystal's own lattice, bare. What changes is the phase and its face."], "method": "Plane-wave PAW DFT in VASP 6.6.1, with static nuclei and a 600 eV cutoff, on a neutral periodic film of Hf12Zr12O48 with 14 Å of vacuum and a dipole correction. It was cut from the crystal's r²SCAN+rVV10 structure (indexed on a cell of 3.580, 3.580 and 5.181 Å at 90.0°, 90.0° and 90.0°), with a face of 5.062 × 7.243 Å at 90.0°. Hf and Zr fill alternate planes, which cross the film. Energies are on a 2×1 k-mesh that is shifted off Γ. Levels are on a 2×2 one with Γ, which can miss a band's edge, and so are HSE06's energies, as differences from r²SCAN+rVV10's. One-shot HSE06 is HSE06's energy and levels on r²SCAN+rVV10's orbitals, without self-consistency. There is no vibrational energy, substrate or electrode. The learned potential PET-MAD, with an electrostatic term of ours, relaxed 232 arrangements of a face on 1 cut between the layers of cations, with the inside held, and then 34 whole films. It also relaxed 22 starts made from the forms that like films take at another thickness or strain, in a smaller cell or in a like compound, or from its own with Hf and Zr exchanged. With steps from PET-MAD, r²SCAN+rVV10 relaxed 4 structures, and this is the lowest that keeps the phase. The others ended +0.05, +0.06 and -1.16 eV from it. No larger cell was searched, and no other phase unless this film or a like one fell into it. Every atom was free, with no symmetry. The other functionals' values are single points on that structure and on its crystal's. By our own marks, a film keeps its phase if at most a twentieth of its middle layers' bonds break, as few are new, and as vectors they lie within 0.3 Å of the crystal's on average, and keep 40% of the differences between their lengths. A bond that moves by over 1.2 Å counts as broken.", "known_errors": ["r²SCAN+rVV10's bare surface energies, as means over Wulff shapes, against 17 measured on oxides, nearly all by calorimetry on powders: 28% off on average (our mark is 25%), and 7 are too large in size; the changes between them are 79% off (mark 50%), and 37 of 49 go the right way. This missed our marks. The measurements disagree too: monoclinic ZrO2 has 3.45 J/m² by its heat of solution (Radha et al., 2009), and 1.93 by that of adsorbing water (Drazin and Castro, 2015).", "r²SCAN+rVV10's shifts of the outer atoms, against 18 from diffraction on TiO2, Al2O3, MgO and ZnO: 64% off on average (our mark is 40%), and 12 are too large in size; 16 of 18 have the right sign. This missed our marks.", "The crystals' ionisation energies in HSE06, one-shot or self-consistent, against 9 from photoemission on oxides and GaN: 7% off on average (our mark is 10%), and 3 are too large in size; the changes between them are 71% off (mark 50%), and 24 of 27 go the right way. This missed our marks.", "A search with twice the effort, from another seed, found a lower form, by over 0.02 J/m², in 0 of 40 bare films that keep their phase. The largest gain was 0.00 J/m², or 0% of their mean surface energy.", "The records give the forms so found, but a film with no such start may have missed as much.", "In PBEsol, Quantum ESPRESSO's energies for each area differ from VASP's by 1.1% on average, in 82 of our bare films.", "On average over the 306 of our bare Hf0.5Zr0.5O2 films that had both, one-shot HSE06 differs from self-consistent HSE06 by 0.2% in the energy for each area, +0.05 eV (+0.6%) in the ionisation energy and +0.13 eV (+2.4%) in the gap."], "doubts": ["Some of these results are doubtful; see the notes after them."], "thickness_at_the_crystal's_density_nm": 2.17, "r²SCAN+rVV10_phase": "Of the 96 bonds that its middle has as cut, it has broken 0, and it has made 0 new. As vectors they lie 0.06 Å from the crystal's, and have 101% of the differences between their lengths. The coordination there is 6.7. So it keeps its phase. It is only metastable, as another film that was found lies 1.16 eV a cell (48 meV per cation) lower in r²SCAN+rVV10, at the same lattice. Of the 96 bonds that that one's middle has as cut, it has broken 12, and it has made 0 new. As vectors they lie 0.55 Å from the crystal's, and have 116% of the differences between their lengths. The coordination there is 6.8. So it has left its phase, as it was cut. Of the compound's crystals that we calculated, each turned and strained to fit, the nearest to its middle is polar orthorhombic (Pca2₁), with the atoms a root-mean-square 0.03 Å off, and the next is non-polar orthorhombic (Pbcn), at 0.41 Å.", "energies": {"about": "The film's energy over that of its crystal, for the area of its two faces, so it's their mean.", "surface_energy_J_per_m2": {"r²SCAN+rVV10": 1.937, "r²SCAN": 1.665, "PBEsol": 1.577, "LDA": 1.857, "one-shot HSE06": 1.525, "spread_as_percent_of_the_main_value": 21}, "the_compound's_usual_phase": "monoclinic (P2₁/c)", "the_film's_energy_over_that_phase's_crystal_meV_per_cation": {"r²SCAN+rVV10": 464.2, "r²SCAN": 431.6, "PBEsol": 407.3, "LDA": 438.7, "one-shot HSE06": 416.8}, "its_own_crystal's_part_of_that_meV_per_cation": {"r²SCAN+rVV10": 94.9, "r²SCAN": 114.1, "PBEsol": 106.6, "LDA": 84.7, "one-shot HSE06": 125.9}}, "r²SCAN+rVV10_stress": {"about": "The film's stress beyond its crystal's, as the mean of its two faces. It's positive where a face would shrink, and x is along the cell's first axis.", "surface_stress_N_per_m": {"xx": -2.93, "yy": 4.79, "xy": -0.04}}, "levels_eV": {"the_top's_vacuum_over_the_bottom's": {"r²SCAN+rVV10": 0.0, "r²SCAN": 0.0, "PBEsol": 0.0, "LDA": 0.0}, "about_the_edges": "Against the vacuum beside each face. The film's own edges are its last filled and first empty levels, wherever in the film they lie. The crystal's edges are those of the bulk, placed by the mean potential at the middle layers' cations, so they leave out surface states and confinement.", "the_film's_own_edges": {"r²SCAN+rVV10": {"top": {"ionisation_energy": 6.51, "electron_affinity": 2.41}, "bottom": {"ionisation_energy": 6.51, "electron_affinity": 2.41}, "gap": 4.1}, "one-shot HSE06": {"top": {"ionisation_energy": 7.26, "electron_affinity": 1.95}, "bottom": {"ionisation_energy": 7.26, "electron_affinity": 1.95}, "gap": 5.31}}, "the_crystal's_edges": {"r²SCAN+rVV10": {"top": {"ionisation_energy": 7.26, "electron_affinity": 2.44}, "bottom": {"ionisation_energy": 7.26, "electron_affinity": 2.44}, "gap": 4.82}, "one-shot HSE06": {"top": {"ionisation_energy": 7.96, "electron_affinity": 1.93}, "bottom": {"ionisation_energy": 7.96, "electron_affinity": 1.93}, "gap": 6.04}}}, "r²SCAN+rVV10_structure": {"about": "Coordinations are Hoppe's effective ones, with their weighted bond lengths. An anion's charge is Bader's, with its hydrogens'. A face's anions are those down to 1.2 Å under its outer layer of cations.", "space_group_within_0.05_A": "P2_1", "its_cut_leaves_two_like_faces": true, "the_crystal": {"coordination": 6.7, "bond_A": 2.15, "bader_charge_e": 2.68, "anions": ["8 O on 4 cations at 2.22 Å, -1.34 e"]}, "layers_of_cations_from_the_top": {"coordination": [5.2, 5.9, 6.6, 6.4, 6.7, 6.7, 6.7, 6.7, 6.4, 6.6, 5.9, 5.2], "bond_A": [2.077, 2.1, 2.144, 2.134, 2.15, 2.147, 2.147, 2.15, 2.134, 2.145, 2.1, 2.077], "bader_charge_e": [2.59, 2.64, 2.68, 2.67, 2.68, 2.68, 2.68, 2.68, 2.67, 2.68, 2.64, 2.59]}, "spacings_between_them_A": [1.498, 2.042, 1.765, 1.83, 1.813, 1.809, 1.813, 1.83, 1.765, 2.041, 1.499], "their_changes_from_the_crystal's_percent": [-17.2, 12.8, -2.5, 1.1, 0.2, -0.1, 0.2, 1.1, -2.5, 12.8, -17.2], "each_face's_anions_and_any_foreign_ones_inside": {"top": ["2 O on 2 cations at 2.02 Å, -1.25 e", "2 O on 3 cations at 2.11 Å, -1.31 e"], "bottom": ["2 O on 2 cations at 2.02 Å, -1.25 e", "2 O on 3 cations at 2.11 Å, -1.31 e"]}, "cell_A": [[5.062, 0.0, 0.0], [0.0, 7.243, 0.0], [0.0, 0.0, 35.3]], "fractional_positions": {"O": "0.8851 0.1043 0.8016; 0.3623 0.6948 0.7932; 0.8810 0.5886 0.7798; 0.3316 0.0922 0.7766; 0.3518 0.3857 0.7401; 0.7865 0.8891 0.7370; 0.8462 0.2898 0.7311; 0.2803 0.8364 0.7257; 0.7405 0.6061 0.6893; 0.2649 0.1416 0.6842; 0.7578 0.0739 0.6734; 0.2197 0.5766 0.6719; 0.2407 0.8700 0.6340; 0.7285 0.3699 0.6327; 0.7458 0.8065 0.6252; 0.2293 0.3163 0.6229; 0.7453 0.1045 0.5829; 0.2450 0.6154 0.5820; 0.2438 0.0572 0.5718; 0.7466 0.5648 0.5712; 0.2413 0.3540 0.5308; 0.7439 0.8581 0.5308; 0.7413 0.3002 0.5209; 0.2444 0.8074 0.5201; 0.7445 0.5961 0.4798; 0.2410 0.1032 0.4791; 0.2439 0.5454 0.4692; 0.7408 0.0494 0.4691; 0.2460 0.8387 0.4287; 0.7434 0.3463 0.4281; 0.7442 0.7884 0.4180; 0.2447 0.2990 0.4171; 0.7286 0.0875 0.3771; 0.2451 0.5971 0.3748; 0.2277 0.0338 0.3673; 0.7399 0.5338 0.3660; 0.7185 0.8272 0.3281; 0.2566 0.3298 0.3265; 0.7633 0.2626 0.3157; 0.2391 0.7979 0.3108; 0.7788 0.5677 0.2743; 0.3444 0.1140 0.2689; 0.2849 0.5150 0.2631; 0.8495 0.0181 0.2600; 0.8299 0.3117 0.2235; 0.3787 0.8154 0.2201; 0.8601 0.7095 0.2068; 0.3836 0.2996 0.1984", "Zr": "0.0559 0.3218 0.7794; 0.5571 0.6263 0.7460; 0.9917 0.8295 0.6813; 0.4863 0.0924 0.6288; 0.9847 0.3346 0.5761; 0.4894 0.5807 0.5257; 0.9892 0.8227 0.4743; 0.4842 0.0686 0.4239; 0.9856 0.3111 0.3712; 0.4905 0.5744 0.3187; 0.0554 0.7777 0.2540; 0.5542 0.0819 0.2206", "Hf": "0.0751 0.8710 0.7788; 0.5219 0.1114 0.7273; 0.9897 0.3512 0.6763; 0.4803 0.5947 0.6288; 0.9860 0.8361 0.5779; 0.4871 0.0775 0.5256; 0.9870 0.3261 0.4744; 0.4855 0.5674 0.4221; 0.9796 0.8089 0.3711; 0.4885 0.0527 0.3236; 0.0202 0.2926 0.2727; 0.5733 0.5329 0.2212"}}, "notes_on_the_results": {"doubts": ["Any faces with which it leaves its phase are passed over, so its faces needn't be those that it has at other thicknesses.", "No barrier towards the lower film was calculated, so this one may only rest on a shoulder on the way there."]}, "run_times": ["a crystal's r²SCAN+rVV10 relaxation in VASP, with steps from PET-MAD, 5 runs (12 to 24 atoms): 246 to 776 s each on 16 vCPUs (AMD EPYC, Intel Xeon).", "a search of the faces with the learned potential PET-MAD, 2 runs (72 atoms): 357 to 429 s each on 16 vCPUs (Intel Xeon).", "a film's r²SCAN+rVV10 relaxation in VASP, with steps from PET-MAD, 4 runs (72 atoms): 813 to 1,485 s each on 16 vCPUs (AMD EPYC).", "relaxations with the learned potential PET-MAD, 2 runs (72 atoms): 185 to 228 s each on 8 vCPUs (AMD EPYC).", "a film's single points in VASP, in r²SCAN+rVV10, r²SCAN, PBEsol and the LDA, with Bader's charges by critic2 (72 atoms): 1,431 s on 16 vCPUs (AMD EPYC).", "a film's one-shot HSE06 single point in VASP, after one in r²SCAN+rVV10 (72 atoms): 1,613 s on 16 vCPUs (Intel Xeon).", "a crystal's single points in VASP, in r²SCAN+rVV10, r²SCAN, PBEsol and the LDA, with Bader's charges by critic2 (12 atoms): 160 s on 8 vCPUs (Intel Xeon).", "a crystal's one-shot HSE06 single point in VASP, after one in r²SCAN+rVV10, 3 runs (12 atoms): 203 to 254 s each on 8 vCPUs (AMD EPYC).", "a crystal's single points in VASP, in r²SCAN+rVV10, r²SCAN, PBEsol and the LDA, with Bader's charges by critic2, 2 runs (12 atoms): 192 to 322 s each on 16 vCPUs (AMD EPYC)."]}